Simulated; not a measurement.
{"formula": "KB3O5", "space_group": "P2_1/c", "property": "relaxed structure and ground state", "method": {"name": "vdW-DF3-opt2", "program": "VASP 6.6.1", "in_general": "The crystal is relaxed with density functional theory in VASP, a plane-wave PAW code, using vdW-DF3-opt2, a nonlocal van der Waals functional, with spin. DFT starts from a learned potential's guess (PET-MAD or PET-OMat) where that lies near the starting structure, and from the starting structure too where the guess goes far. A few collinear magnetic orders are tried wherever a moment survives, and the relaxation keeps the starting symmetry unless such an order lowers it. All this is at 0 K, for perfectly ordered crystals, without zero-point energy, spin–orbit coupling or a Hubbard U. VASP gives the energies, forces and stresses, and our own optimiser moves the atoms and the cell, with the stress corrected for the finite cutoff."}, "values": {"volume_Å3_per_atom": 11.93, "density_g_per_cm3": 2.34, "formation_energy_eV_per_atom": -2.549, "band_gap_eV": 5.11, "least_direct_gap_eV": 5.11, "magnetic_order": "none"}, "structure": {"cell": {"a": 9.233, "b": 6.654, "c": 21.039, "beta": 94.71}, "sites": [["K", "4e", 0.0677, 0.0609, 0.2647], ["K", "4e", 0.2285, 0.695, 0.5375], ["K", "4e", 0.3987, 0.6913, 0.3818], ["B", "4e", 0.0166, 0.2025, 0.1123], ["B", "4e", 0.1054, 0.1418, 0.901], ["B", "4e", 0.1495, 0.0037, 0.4224], ["B", "4e", 0.2025, 0.0738, 0.6689], ["B", "4e", 0.2614, 0.2407, 0.5728], ["B", "4e", 0.3358, 0.2479, 0.965], ["B", "4e", 0.352, 0.7093, 0.217], ["B", "4e", 0.4135, 0.0262, 0.2788], ["B", "4e", 0.4885, 0.222, 0.3724], ["O", "4e", 0.0169, 0.0048, 0.8689], ["O", "4e", 0.0603, 0.156, 0.3949], ["O", "4e", 0.08, 0.1911, 0.6698], ["O", "4e", 0.1159, 0.6948, 0.9141], ["O", "4e", 0.1219, 0.1918, 0.063], ["O", "4e", 0.2203, 0.9189, 0.7106], ["O", "4e", 0.2319, 0.0949, 0.9355], ["O", "4e", 0.2748, 0.0464, 0.4586], ["O", "4e", 0.3044, 0.1187, 0.6253], ["O", "4e", 0.3183, 0.8778, 0.2582], ["O", "4e", 0.3661, 0.2083, 0.0334], ["O", "4e", 0.3809, 0.1111, 0.3371], ["O", "4e", 0.3888, 0.7185, 0.6542], ["O", "4e", 0.4717, 0.226, 0.934], ["O", "4e", 0.4699, 0.5877, 0.2509]], "relaxed_in": "vdW-DF3-opt2", "starting_structure": "one from the Crystallography Open Database (Filatov et al., 2004), in which we moved two misplaced O atoms to complete its borate groups", "before_relaxation": {"space_group": "P2_1/c", "cell": {"a": 9.319, "b": 6.648, "c": 21.094, "beta": 94.38}, "sites": [["K", "4e", 0.0681, 0.0364, 0.2601], ["K", "4e", 0.2305, 0.6987, 0.5378], ["K", "4e", 0.4034, 0.6857, 0.3836], ["B", "4e", 0.0176, 0.2026, 0.112], ["B", "4e", 0.106, 0.1423, 0.9003], ["B", "4e", 0.1471, 0.0038, 0.4208], ["B", "4e", 0.2006, 0.0729, 0.6672], ["B", "4e", 0.255, 0.2394, 0.5708], ["B", "4e", 0.3315, 0.2496, 0.9634], ["B", "4e", 0.3526, 0.7031, 0.2159], ["B", "4e", 0.4161, 0.0157, 0.279], ["B", "4e", 0.4854, 0.2147, 0.3722], ["O", "4e", 0.0178, 0.0047, 0.8698], ["O", "4e", 0.0616, 0.157, 0.3927], ["O", "4e", 0.0824, 0.194, 0.6693], ["O", "4e", 0.1127, 0.6931, 0.9129], ["O", "4e", 0.1206, 0.1919, 0.0627], ["O", "4e", 0.2214, 0.916, 0.7075], ["O", "4e", 0.2298, 0.0962, 0.9343], ["O", "4e", 0.2695, 0.0461, 0.4576], ["O", "4e", 0.2992, 0.1155, 0.6224], ["O", "4e", 0.3292, 0.8743, 0.2507], ["O", "4e", 0.36, 0.2093, 0.0316], ["O", "4e", 0.3835, 0.098, 0.3376], ["O", "4e", 0.3934, 0.7232, 0.6542], ["O", "4e", 0.4656, 0.2299, 0.9328], ["O", "4e", 0.4668, 0.5771, 0.2489]]}}, "notes_on_the_results": {"notes": ["Relaxed KB₃O₅: space group P2_1/c, 108 atoms in the primitive cell, 11.93 Å³ per atom, 2.34 g/cm³", "Neighbours: K1 has 7 O at 2.60 to 3.17 Å [1 more O at 3.57 Å]. K2 and K3 have 10 O at 2.70 to 3.48 Å [1 more O at 3.72 to 3.75 Å]. B1, B6 and B7 have 4 O at 1.47 to 1.50 Å. B2, B3, B4, B5, B8 and B9 have 3 O at 1.35 to 1.41 Å. O1, O2, O9 and O13 have 2 B at 1.36 to 1.47 Å (119 to 128° apart) and 2 K (1 at 2.77 to 3.03 and 1 at 3.28 to 3.48 Å). O3, O4, O7 and O10 have 2 B at 1.36 to 1.50 Å (122 to 132° apart) and 2 K at 2.60 to 2.92 Å. O5, O6 and O15 have 2 B at 1.35 to 1.49 Å (121 to 124° apart) and 1 K at 2.75 to 2.97 Å. O8, O11, O12 and O14 have 2 B at 1.36 to 1.48 Å (118 to 124° apart) and 2 K at 2.70 to 3.17 Å. The shortest K–B distance is 3.09 Å and K–K 3.59 Å.", "DFT ends in this structure both from the starting structure and from a learned potential's guess.", "Formation energy: −2.549 eV per atom, from bcc K (space group Im-3m), α-rhombohedral B (space group R-3m) and O₂ molecules.", "Magnetism: no moments survive from a start with parallel spins.", "Band gap (vdW-DF3-opt2): 5.11 eV, direct, at Γ."]}, "run_times": {"this_calculation": ["The learned potential PET-MAD, first guess at the structure, which DFT may not use (108 atoms): 45 s on 4 vCPUs (AMD EPYC).", "VASP, vdW-DF3-opt2 single point, 3 runs (108 atoms): from 14 min (6 k-points, spin-polarised, light settings) to 19 min (18 k-points) on 32 vCPUs, summing to 52 min.", "The learned potential PET-OMat, finite-difference Hessian to precondition DFT's relaxation, 2 runs (108 atoms): 96 s to 1.8 min each on 4 vCPUs (AMD EPYC).", "VASP, vdW-DF3-opt2 relaxation, 2 runs (108 atoms): 41 min (6 k-points, 4 steps) and 61 min (4 k-points, 7 steps) on 32 vCPUs (AMD EPYC).", "VASP, vdW-DF3-opt2 single point with band energies (108 atoms, 8 k-points, bands at 59 k-points): 98 min on 32 vCPUs (AMD EPYC).", "Together these used 134 vCPU-hours."]}}